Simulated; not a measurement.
{"formula": "K2Te", "space_group": "Fm-3m", "property": "surface energy and band edges", "of": {"face": "(1 1 0)", "termination": "half a plane of K2Te, with K2Te at 2.87 Å beneath it as cut"}, "method": {"name": "r²SCAN+rVV10 on a slab, with HSE06 for the band edges that are marked so", "program": "dft", "known_error": "In our tests on ten faces, ionisation energies were on average 0.4 eV off in HSE06 and 0.8 in r²SCAN, and up to 1.1 and 1.7 too low (MgO), and seven faces' affinities 0.3 and 0.4 eV off on average, and up to 0.9 and 1.2; the surface energy is untested."}, "notes": ["The band edges are the crystal's own, and leave out the face's states in the gap.", "The cut leaves half of one plane on each side, and a face that ends in a whole plane can have very different values.", "The cut breaks 8.6 K–Te (3.52 Å) bonds per nm², for the two new faces together.", "The slab is bare and stoichiometric. A learned potential (PET-OMat) chose its cut and starting positions, from which r²SCAN+rVV10 relaxed it, with its middle held. A reconstruction may have been missed.", "The remaining notes are on the crystal's structure and ground state.", "The gap in r²SCAN+rVV10 is typically 20 to 30% too narrow, by our tests.", "With spin–orbit coupling a gap in r²SCAN+rVV10 is usually too narrow, so it needn't be nearer the real one than the gap without."], "values": {"surface_energy_J_per_m2": 0.27, "ionisation_energy_eV": 4.33, "electron_affinity_eV": 1.8, "ionisation_energy_hse06_eV": 4.61, "electron_affinity_hse06_eV": 1.62, "gap_at_face_eV": 1.96, "filled_surface_states_above_valence_top_eV": 0.58, "tensile_surface_stress_averaged_over_directions_N_per_m": 0.1, "outer_atoms_move_out_from_slab_middle_A": {"Te": -0.12, "K": -0.03}}, "structure": {"cell": {"a": 8.12}, "sites": [["K", "8c", 0.25, 0.25, 0.25], ["Te", "4a", 0, 0, 0]], "relaxed_in": "r²SCAN+rVV10", "starting_structure": "a measured one from the Crystallography Open Database", "slab": {"atoms": 42, "thickness_A": 20.1, "surface_cell": {"a": 5.74, "b": 16.24, "gamma": 90.0}}}, "ground_state": {"method": "r²SCAN+rVV10", "program": "dft", "energy_above_hull_meV_per_atom": 0, "magnetic_order": "none"}, "notes_on_the_results": {"notes": ["The values leave out spin–orbit coupling, which takes the crystal's gap from 2.54 to 2.33 eV, and can move both band edges.", "Another cut of this face gives 0.29 J/m²."]}, "run_times": {"this_property": ["The learned potential PET-OMat, first guess at the structure, which DFT may not use (3 atoms): 9 s on 4 vCPUs (AMD EPYC).", "The learned potential PET-OMat, screening and relaxations of candidate slabs, 3 runs (at most 128 atoms): from 20 s (1 face) to 1.9 min (8 faces) on 16 vCPUs, summing to 2.9 min.", "r²SCAN+rVV10 relaxation in a fixed cell (9 atoms, 9 k-points, cell with vacuum, 3 steps): 12 s on 4 vCPUs (AMD EPYC).", "r²SCAN+rVV10 relaxation in a fixed cell, 7 runs (cell with vacuum): from 8 s (15 atoms, 9 k-points, 2 steps) to 27 s (33 atoms, 9 k-points, 4 steps) on 16 vCPUs (AMD EPYC), summing to 2.1 min.", "r²SCAN+rVV10 single point, 12 runs: from 7 s (3 atoms, 96 k-points) to 31 s (30 atoms, 3 k-points, cell with vacuum) on 4 vCPUs (AMD EPYC), summing to 3.2 min.", "r²SCAN+rVV10 single point, 4 runs (8 k-points, cell with vacuum): from 18 s (24 atoms) to 34 s (42 atoms) on 16 vCPUs (AMD EPYC), summing to 1.7 min.", "r²SCAN+rVV10 single point with band energies, 4 runs (cell with vacuum): from 8 s (15 atoms, 16 k-points, bands at 12 k-points) to 77 s (42 atoms, 8 k-points, bands at 18 k-points) on 16 vCPUs (AMD EPYC), summing to 2.8 min.", "r²SCAN+rVV10 single point with band energies (3 atoms, 4×4×4 k-mesh, bands at 1 k-point): 5 s on 4 vCPUs (AMD EPYC).", "HSE06 single point with band energies (3 atoms, 4×4×4 k-mesh, bands at 1 k-point): 6 s on 16 vCPUs (AMD EPYC).", "HSE06 single point, 4 runs (cell with vacuum): from 12 s (9 atoms, 9 k-points) to 53 s (30 atoms, 3 k-points) on 16 vCPUs (AMD EPYC), summing to 2.0 min.", "Together these used 3.3 vCPU-hours.", "These runs were for 4 cuts of its faces together."]}}